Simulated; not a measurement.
{"formula": "Li2RhIn", "space_group": "F-43m", "property": "phonon spectrum", "method": {"name": "harmonic phonons by finite displacements in r²SCAN", "program": "The DFT code for the forces and phonopy 4.13 for the interpolation, with our own scripts for the force constants and sums", "known_error": "In our tests on crystals that r²SCAN makes metals without moments, the entropy at 298 K was typically 2% from the measured one and at worst 13% too low (13 crystals), the highest optical frequency at Γ, without any longitudinal shift, typically 4% and at worst 14% (14), and the zone's boundary wasn't tested."}, "notes": ["The force constants are from frozen waves at 6 distinct wavevectors, on a superlattice that is at least 12 Å across.", "The electrons are smeared by 0.15 eV, which weakens any anomaly that comes from the Fermi surface.", "The sums over the modes are given whether or not the crystal survives to each temperature, and leave out anharmonicity, thermal expansion and the electrons' part.", "The k-points can move a metal's low modes far: in our tests a denser mesh raised one by half in one metal, and made a large imaginary one real in another.", "An instability that the Fermi surface causes between the calculated wavevectors could be missed, as could a weak one to a uniform strain.", "The Debye temperature is that of a Debye spectrum with the same mean frequency, and can lie far from the usual one, which rests on the sound waves.", "The dispersion's lines are in the reciprocal axes of the conventional cell, and run from Γ up to the wave that doubles the primitive cell. A point with * is interpolated, which is least sure for the lowest branches, and can make a real mode imaginary."], "values": {"has_imaginary_modes": false, "highest_frequency_cm-1": 407, "optical_frequencies_at_gamma_cm-1": [160, 160, 160, 294, 294, 294, 386, 386, 386], "frequencies_at_zone_boundary_cm-1": {"X": [56, 56, 132, 134, 155, 155, 272, 272, 329, 333, 389, 389], "L": [67, 67, 111, 146, 150, 150, 284, 284, 294, 375, 396, 396]}, "dispersion_cm-1": {"(ζ, 0, 0)": {"ζ = 0": [0, 0, 0, 160, 160, 160, 294, 294, 294, 386, 386, 386], "ζ = 1/4*": [36, 36, 50, 157, 157, 162, 291, 291, 297, 385, 388, 388], "ζ = 1/2": [63, 63, 90, 151, 151, 159, 283, 283, 305, 375, 390, 390], "ζ = 3/4*": [65, 65, 116, 148, 152, 152, 276, 276, 315, 354, 390, 390], "ζ = 1": [56, 56, 132, 134, 155, 155, 272, 272, 329, 333, 389, 389]}, "(ζ, ζ, 0)": {"ζ = 0": [0, 0, 0, 160, 160, 160, 294, 294, 294, 386, 386, 386], "ζ = 1/4*": [22, 49, 77, 154, 157, 161, 286, 291, 296, 380, 390, 392], "ζ = 1/2": [44, 77, 100, 139, 158, 162, 269, 281, 303, 366, 397, 398], "ζ = 3/4*": [56, 78, 119, 130, 156, 162, 266, 275, 323, 345, 394, 395], "ζ = 1": [56, 56, 132, 134, 155, 155, 272, 272, 329, 333, 389, 389]}, "(ζ, ζ, ζ)": {"ζ = 0": [0, 0, 0, 160, 160, 160, 294, 294, 294, 386, 386, 386], "ζ = 1/8*": [22, 22, 53, 158, 160, 160, 292, 292, 294, 384, 388, 388], "ζ = 1/4*": [42, 42, 89, 153, 157, 157, 288, 288, 291, 380, 392, 392], "ζ = 3/8*": [60, 60, 104, 150, 153, 153, 285, 285, 291, 377, 395, 395], "ζ = 1/2": [67, 67, 111, 146, 150, 150, 284, 284, 294, 375, 396, 396]}}, "density_of_states": {"bin_width_cm-1": 25, "percent_of_modes": [0, 2, 12, 4, 6, 7, 18, 0, 0, 0, 7, 12, 6, 2, 6, 16, 2]}, "mean_frequency_cm-1": 225, "mean_frequency_by_element_cm-1": {"Li": 329, "Rh": 122, "In": 118}, "debye_temperature_of_the_mean_frequency_K": 431, "widest_gap_cm-1": 100, "branch_groups": [{"branches": 6, "range_cm-1": [0, 164], "kinetic_energy_percent": {"Rh": 49, "In": 48}}, {"branches": 6, "range_cm-1": [264, 407], "kinetic_energy_percent": {"Li": 97}}], "zero_point_energy_meV_per_atom": 41.8, "vibrational_free_energy_meV_per_atom": {"50 K": 41, "100 K": 38, "200 K": 22, "298 K": -4, "600 K": -123, "1000 K": -339}, "vibrational_entropy_J_per_K_mol_atoms": {"50 K": 3.3, "100 K": 9.5, "200 K": 20.7, "298 K": 29.1, "600 K": 45.5, "1000 K": 58.0}, "isochoric_heat_capacity_J_per_K_mol_atoms": {"50 K": 5.9, "100 K": 12.4, "200 K": 19.6, "298 K": 22.2, "600 K": 24.2, "1000 K": 24.7}, "isochoric_specific_heat_at_298_K_J_per_g_K": 0.383, "mean_on_site_force_constant_N_per_m": {"Li": 46, "Rh": 103, "In": 120}, "rms_displacement_along_one_axis_at_298_K_Å": {"Li": 0.132, "Rh": 0.099, "In": 0.101}, "rms_displacement_along_one_axis_at_0_K_Å": {"Li": 0.09, "Rh": 0.041, "In": 0.04}}, "structure": {"cell": {"a": 6.263}, "sites": [["Li", "4a", 0, 0, 0], ["Li", "4c", 0.25, 0.25, 0.25], ["Rh", "4b", 0.5, 0.5, 0.5], ["In", "4d", 0.75, 0.75, 0.75]], "relaxed_in": "r²SCAN", "starting_structure": "a calculated one from the Materials Project"}, "ground_state": {"method": "r²SCAN", "program": "dft", "energy_above_hull_meV_per_atom": 0, "magnetic_order": "none"}, "notes_on_the_results": {"notes": ["The zone's boundary is listed only where a wave doubles the cell. The softest mode there has 55% of its kinetic energy on In and 40% on Rh, and moves the atoms mostly across the wavevector."]}, "run_times": {"this_property": ["r²SCAN single point (4 atoms, 3,456 k-points): 11 s on 4 vCPUs (Intel Xeon).", "r²SCAN single point, 18 runs: from 14 s (4 atoms, 3,456 k-points) to 2.0 min (16 atoms, 864 k-points) on 16 vCPUs, summing to 18 min.", "phonopy, phonon spectrum and thermal properties from given force constants (4 atoms): 2 s on 4 vCPUs (Intel Xeon).", "phonopy, phonon density of states from given force constants (4 atoms): 2 s on 4 vCPUs (Intel Xeon).", "phonopy, phonon dispersion from given force constants (4 atoms): 1 s on 4 vCPUs (Intel Xeon).", "Together these used 4.8 vCPU-hours."]}}